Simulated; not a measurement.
{"formula": "RbTlFe2I8", "space_group": "C2/m", "property": "relaxed structure and formation energy", "method": {"name": "r²SCAN+U+rVV10 (U = 2.5 eV on Fe)", "program": "our DFT code", "known_error": "On oxides and halides with a U in our tests, it missed measured formation enthalpies by 0.03 eV per atom and volumes by 2% on average. Its competing phases and elements may have used any of our builds. Put on one zero, their energies agreed within 0.13 meV per atom in nine of ten, but about one magnetic run in fifty ended in another state."}, "notes": ["A learned potential took the relaxation's first steps, and DFT finished it. No distortion of lower symmetry was looked for, except any that an order of spins or orbitals brings, so the crystal may be unstable against one.", "The values with spin–orbit coupling rest on a further run, with no atom moved and the spins started along c. All the others leave it out. In our tests on six compounds, our DFT code and VASP differed by 0.01 eV per atom on average in the coupling's effect on the formation energy.", "The hull is built from a list of measured and predicted phases of these elements, in the same method. Most of those were relaxed by a learned potential and then loosely by DFT, which in a few left the potential's cell as it was.", "The energies of the metals with a U, and of O₂, F₂ and Cl₂, each have a shift that is fitted to measured formation enthalpies.", "A label such as I1 counts that element's sites, in the structure's order.", "The formation energy is relative to bcc Rb, hcp Tl, Fe's fitted energy and solid I₂.", "Our list of phases has no other structure of this formula, so none was compared.", "Its gap is called direct or indirect in the zone of the magnetic cell, which is twice as large as the crystal's primitive cell and folds its bands.", "In our tests on five chlorides and bromides, the gap in r²SCAN with a U was up to 1.5 eV too narrow.", "With spin–orbit coupling a gap in r²SCAN+U+rVV10 is usually too narrow, so it needn't be nearer the real one than the gap without.", "r²SCAN+U+rVV10 can choose the wrong magnetic order, or give one to a crystal that really has none."], "caution": "Some of these results are doubtful; see the notes after them.", "values": {"formation_energy_eV_per_atom": -0.54, "energy_above_hull_meV_per_atom": 101, "band_gap_eV": 1.46, "gap_is_direct": false, "least_direct_gap_eV": 1.47, "density_g_per_cm3": 4.55, "volume_Å3_per_atom": 43.1, "magnetic_order": "antiferromagnetic", "kind_of_order_is_decided_in_this_method": true, "net_moment_μB_per_formula_unit": 0.0, "formation_energy_with_spin_orbit_eV_per_atom": -0.517, "band_gap_with_spin_orbit_eV": 1.27, "dimensions_of_bonding": 3, "is_polar": false, "nearest_neighbours_Å": {"Fe–I": 2.54, "Tl–I": 3.5, "Rb–I": 3.63}, "neighbours": {"Rb": "8 I (4 at 3.63, 2 at 3.71 and 2 at 3.80 Å) [RbI₈ cube]", "Tl": "8 I (4 at 3.50, 2 at 3.65 and 2 at 4.09 Å)", "Fe": "4 I (1 at 2.54, 1 at 2.56 and 2 at 2.57 Å) [FeI₄ tetrahedron, angles 102 to 113°]", "I1": "1 Fe at 2.56 Å, 1 Tl at 3.65 Å and 1 Rb at 3.80 Å", "I2": "1 Fe at 2.54 Å, 1 Rb at 3.71 Å and 1 Tl at 4.09 Å", "I3": "1 Fe at 2.57 Å, 1 Tl at 3.50 Å and 1 Rb at 3.63 Å"}, "lowest_mixture_of_other_formulas": [{"formula": "TlFeI3", "space_group": "Pnma", "share_of_atoms": 0.417, "formation_energy_eV_per_atom": -0.556, "structure_is_from": "the Materials Project"}, {"formula": "RbI3", "space_group": "Pnma", "share_of_atoms": 0.333, "formation_energy_eV_per_atom": -0.905, "structure_is_from": "the Materials Project"}, {"formula": "FeI2", "space_group": "C2/m", "share_of_atoms": 0.25, "formation_energy_eV_per_atom": -0.431, "structure_is_from": "the Materials Project"}], "energy_above_that_mixture_meV_per_atom": 101}, "structure": {"cell": {"a": 12.76, "b": 9.552, "c": 8.932, "beta": 108.16}, "sites": [["Rb", "2a", 0, 0, 0], ["Tl", "2c", 0, 0, 0.5], ["Fe", "4i", 0.3697, 0, 0.1968], ["I", "4i", 0.2457, 0, 0.3741], ["I", "4i", 0.2628, 0, 0.9044], ["I", "8j", 0.003, 0.2908, 0.2637]], "relaxed_in": "r²SCAN+U+rVV10 (U = 2.5 eV on Fe)", "before_relaxation": {"source": "a calculated one from the Alexandria database", "space_group": "P-3m1", "cell": {"a": 8.509, "c": 10.831}, "sites": [["Rb", "1a", 0, 0, 0], ["Tl", "1b", 0, 0, 0.5], ["Fe", "2d", "1/3", "2/3", 0.1906], ["I", "2d", "1/3", "2/3", 0.9586], ["I", "6i", 0.169, 0.831, 0.2705]]}}, "notes_on_the_results": {"notes": ["The crystal's relaxation began in space group P-3m1 with 12 atoms in the primitive cell, and didn't keep that symmetry.", "Through its 8 I, Tl shares corners with 8 Fe. Through its 4 I, Fe shares corners with 4 Tl. That count leaves out Rb.", "Occupations of the d shells' natural orbitals, out of 1 for each spin, with U = 2.5 eV on Fe: Fe, majority 1.00 × 5 and minority 0.33, 0.31, 0.28, 0.12 × 2.", "Its band edges weren't searched for again with spin–orbit coupling, so its gap with that may be too wide."]}, "run_times": {"relaxation_and_ground_state": ["The learned potential PET-OMat, first guess at the structure, which DFT may not use (12 atoms): 11 s on 4 vCPUs (AMD EPYC).", "Our DFT code, r²SCAN+U+rVV10 single point, 5 runs (12 atoms, spin-polarised): from 26 s (18 k-points, light settings) to 40 s (18 k-points) on 4 vCPUs (Intel Xeon), summing to 2.9 min.", "Our DFT code, r²SCAN+U+rVV10 single point, 20 runs (spin-polarised, light settings): from 5 s (12 atoms, 48 k-points) to 41 s (24 atoms, 18 k-points) on 16 vCPUs, summing to 6.8 min.", "Our DFT code, r²SCAN+U+rVV10 relaxation, 10 runs (spin-polarised): from 10 s (12 atoms, 100 k-points, 2 steps) to 3.6 min (24 atoms, 72 k-points, 14 steps) on 16 vCPUs, summing to 9.4 min.", "Our DFT code, r²SCAN+U+rVV10 single point (12 atoms, 18 k-points, light settings): 44 s on 4 vCPUs (Intel Xeon).", "Our DFT code, r²SCAN+U+rVV10 single point with band energies, 3 runs (24 atoms, spin-polarised): from 36 s (6 k-points, bands at 12 k-points) to 3.2 min (72 k-points, bands at 50 k-points) on 16 vCPUs (Intel Xeon), summing to 6.4 min.", "Our DFT code, r²SCAN+U+rVV10+SOC single point with band energies (24 atoms, 6 k-points, bands at 12 k-points): 2.2 min on 16 vCPUs (Intel Xeon).", "Together these used 6.9 vCPU-hours."]}}